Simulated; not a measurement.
{"material": "amorphous SiO₂/largely crystalline HfO₂ with an oxide layer of 50% Mg and 50% U", "family": "dipole layers between amorphous silica and largely crystalline hafnia", "design": {"dopant": "U", "codopant": "Mg", "share": 50}, "added_cations_1e14_per_cm2": {"Mg": 3.63, "U": 3.63}, "method": "Learned potentials made this structure. NEP89 quenched the two films, and PET-MAD relaxed them, and then, with every mass set to 25 u, melted the middle of the stack at 5000 K, held it at 3200 K for 4.5 ps, cooled it to 1400 K in 9 ps and then to 100 K, and relaxed it. r²SCAN at 500 eV (PAW, Γ point, dipole correction) then relaxed it for up to 12 steps, towards 0.12 eV/Å. Atoms tagged 0 stayed where the potentials put them, and those tagged 2 moved as one body. The undoped stacks' and crystalline oxides' values were calculated beforehand in the DFT code, with the same PAW files. A threshold shift is the vacuum step of a blank, which is the same stack with a layer of HfO₂, less this stack's.", "check_against_measurements": "This method missed its check: for six elements, differences between mean shifts were 0.32 V off, where 0.25 was allowed and predicting no change gives 0.44. That supports a large change's direction, and not its size. The other quantities are unchecked. No measured shift was compared for U.", "limits": "There is no silicon channel, gate metal or fixed charge, and the layer was put at the interface by hand. The potentials have no explicit long-range electrostatics. PET-MAD's energies favour large dipoles more than r²SCAN's do, so it probably exaggerates differences between layers. The slab's free faces can set its gap. The melt's height is fixed by an assumed volume for each oxide, which the added thickness mostly repeats.", "note": "This is one small glass. Its step scatters from glass to glass by 0.6 to 1.2 V, depending on the layer, so only the mean of many is a prediction. A state's shares are as the DFT code divides it among the atoms, and another division would give other shares.", "zero_of_the_shifts": "The blank only adds HfO₂ to HfO₂, which should shift nothing, yet its vacuum step lies 0.26 ± 0.05 V from that of the stack with no layer, for an unknown cause. So the zero of these shifts is unsure by about that much, and those from the blank were mostly more negative than the measured ones.", "threshold_shift_of_all_cells_V": {"mean": -0.366, "standard_error": 0.068, "cells": 126, "mean_from_the_stack_with_no_layer": -0.092}, "r2SCAN": {"vacuum_step_hafnia_less_silica_eV": -1.586, "slab_gap_eV": 0.849, "highest_filled_state_shares": {"O": 0.93, "Si": 0.04, "Hf": 0.0, "Mg": 0.02, "U": 0.01}, "lowest_empty_state_shares": {"O": 0.11, "Si": 0.0, "Hf": 0.01, "Mg": 0.0, "U": 0.89}, "threshold_shift_V": 0.818, "largest_force_left_eV_per_angstrom": 0.425, "dopants": {"Mg": {"effective_coordination_number": 4.25, "oxygen_bond_angstrom": 2.042, "share_of_its_oxygens_on_Si": 0.67, "share_of_its_oxygens_on_Hf": 0.47}, "U": {"effective_coordination_number": 4.43, "oxygen_bond_angstrom": 2.022, "share_of_its_oxygens_on_Si": 0.41, "share_of_its_oxygens_on_Hf": 0.59}}, "Si_O_Si_bridges": 39, "oxygens_on_one_Si": 20, "O_O_bonds": 0}, "structure_from_the_learned_potentials": {"cell_angstrom": [10.5, 10.5, 29.0], "elements": "O Si Si O O Si Si O O Si O O O O O O Si Si O O O O O Si O O O O O Si O O Si Si Si O O O O O Si O Si O O Si O Si O O O O O O Si Si Si O Si O Si O O O O O Si Si Si O O O O O Hf O O O O O Hf O Hf O Hf O O O O Hf O O O O O Hf O Hf Hf O Hf O O Hf Hf O O O O Hf O O Hf O O Hf Hf O Hf Hf O Hf Hf O O O Hf O O O O Hf O Hf O O Hf Hf O O O O O O O O Mg U O U U Mg O O O O Mg O Mg U O O O O O O O O", "tags": "100010010110110111110011000011111010011100101100100110011100101100100111222212212121221211222221122221211212112212211212111111212112211222111111111111111111111111111111", "positions_angstrom": [[10.257, 8.166, 13.793], [0.858, 0.258, 6.432], [0.683, 7.931, 6.084], [0.767, 7.976, 7.714], [6.161, 10.463, 17.917], [5.648, 7.048, 6.338], [1.409, 3.101, 6.497], [4.771, 2.646, 12.222], [6.904, 7.275, 5.286], [8.799, 8.796, 14.243], [2.422, 6.3, 13.265], [8.52, 2.298, 7.959], [1.582, 10.087, 10.354], [4.257, 10.292, 10.577], [2.857, 6.079, 7.804], [0.289, 4.984, 13.907], [3.195, 2.602, 11.844], [10.188, 3.165, 17.25], [5.559, 7.108, 13.129], [1.682, 7.829, 9.761], [10.346, 3.455, 6.239], [1.143, 9.414, 5.55], [7.828, 8.229, 15.485], [7.077, 6.972, 12.759], [4.306, 6.373, 5.683], [8.108, 4.556, 6.738], [7.948, 8.412, 7.371], [8.141, 2.042, 5.486], [6.461, 0.633, 11.736], [7.41, 2.459, 9.162], [9.499, 2.626, 12.803], [9.094, 4.563, 11.258], [5.778, 1.546, 12.923], [8.178, 8.204, 5.75], [5.804, 0.232, 10.294], [1.36, 10.481, 7.955], [1.685, 6.778, 5.556], [0.369, 2.801, 10.415], [6.437, 9.501, 9.407], [1.485, 5.087, 9.713], [8.206, 0.493, 6.04], [6.148, 6.028, 7.487], [9.499, 2.978, 11.225], [6.993, 0.261, 7.135], [2.672, 1.096, 12.221], [1.886, 4.849, 13.664], [1.627, 2.932, 8.084], [8.802, 3.104, 6.563], [9.919, 9.265, 9.559], [5.395, 8.51, 7.068], [6.852, 3.969, 8.989], [8.287, 2.222, 10.496], [3.728, 6.418, 10.382], [9.749, 0.4, 6.554], [2.838, 5.842, 6.21], [1.61, 3.48, 9.601], [8.69, 5.949, 10.556], [7.327, 6.46, 11.242], [6.639, 9.308, 7.803], [1.596, 1.596, 5.864], [2.83, 10.189, 11.379], [2.412, 4.269, 5.924], [4.578, 1.734, 16.077], [6.091, 1.527, 9.336], [9.667, 7.594, 5.561], [8.064, 9.692, 5.045], [2.484, 6.394, 9.405], [0.899, 9.18, 8.805], [7.376, 5.182, 8.055], [8.487, 5.955, 8.962], [7.744, 4.172, 15.719], [2.974, 2.904, 10.278], [4.604, 6.507, 22.144], [4.274, 8.257, 23.955], [3.125, 10.007, 23.529], [7.083, 4.757, 23.908], [0.468, 4.745, 20.168], [9.527, 8.26, 23.952], [7.126, 10.011, 21.949], [2.492, 6.889, 15.97], [0.462, 1.258, 22.422], [8.966, 3.728, 18.274], [5.718, 4.757, 22.43], [9.23, 0.962, 17.038], [3.128, 3.007, 23.526], [1.831, 4.763, 23.905], [8.383, 1.283, 19.885], [7.131, 6.501, 21.947], [8.872, 10.298, 14.762], [6.998, 10.116, 19.718], [4.602, 3.007, 22.136], [4.6, 10.01, 22.144], [9.853, 6.511, 22.139], [1.829, 1.258, 23.895], [9.526, 4.763, 23.955], [2.162, 9.992, 19.939], [3.254, 8.422, 19.274], [8.382, 6.508, 23.532], [5.716, 1.26, 22.433], [9.524, 1.253, 23.95], [8.38, 3.008, 23.537], [4.071, 9.01, 15.262], [1.876, 3.011, 21.942], [4.578, 1.294, 18.1], [6.001, 3.104, 15.82], [7.132, 3.008, 21.95], [5.855, 1.402, 20.143], [9.852, 3.012, 22.146], [3.214, 1.294, 19.693], [9.933, 0.486, 18.786], [9.846, 10.008, 22.134], [7.085, 8.257, 23.9], [9.133, 4.014, 14.139], [1.876, 10.005, 21.941], [1.88, 6.507, 21.942], [7.217, 2.917, 19.618], [6.764, 6.549, 19.769], [4.271, 1.262, 23.954], [2.369, 6.646, 19.926], [3.128, 6.506, 23.53], [9.981, 2.895, 15.634], [2.318, 8.528, 17.262], [2.023, 3.043, 19.718], [6.044, 8.353, 20.298], [6.24, 2.758, 17.852], [0.993, 8.239, 20.471], [0.467, 4.762, 22.427], [6.242, 4.662, 20.209], [1.833, 8.26, 23.899], [3.266, 3.261, 17.928], [3.346, 10.332, 17.387], [8.38, 10.007, 23.531], [7.082, 1.262, 23.909], [10.063, 5.669, 18.585], [4.912, 0.478, 13.755], [4.273, 4.753, 23.949], [0.466, 8.261, 22.424], [5.714, 8.259, 22.43], [8.528, 9.454, 18.673], [0.638, 2.213, 18.173], [2.522, 4.291, 15.104], [0.719, 1.112, 20.356], [1.471, 9.348, 15.62], [8.634, 6.541, 19.585], [2.312, 3.682, 12.646], [2.976, 4.722, 20.137], [7.883, 9.99, 16.711], [10.39, 8.813, 11.509], [0.973, 9.718, 18.325], [3.247, 0.121, 14.989], [7.202, 6.223, 15.998], [1.666, 7.81, 14.295], [10.237, 10.44, 12.228], [1.236, 6.829, 18.263], [2.658, 8.985, 12.494], [9.906, 6.954, 11.024], [3.848, 7.122, 12.154], [7.963, 8.396, 12.862], [10.371, 0.88, 15.346], [2.994, 5.083, 16.864], [8.982, 6.215, 16.79], [6.472, 6.72, 17.748], [0.685, 4.502, 17.244], [5.231, 4.916, 15.908], [6.679, 2.413, 13.984], [3.797, 6.142, 18.216], [1.862, 1.373, 14.948], [7.862, 5.89, 13.822]]}, "structure_after_r2SCAN": {"cell_angstrom": [10.5, 10.5, 29.0], "elements": "O Si Si O O Si Si O O Si O O O O O O Si Si O O O O O Si O O O O O Si O O Si Si Si O O O O O Si O Si O O Si O Si O O O O O O Si Si Si O Si O Si O O O O O Si Si Si O O O O O Hf O O O O O Hf O Hf O Hf O O O O Hf O O O O O Hf O Hf Hf O Hf O O Hf Hf O O O O Hf O O Hf O O Hf Hf O Hf Hf O Hf Hf O O O Hf O O O O Hf O Hf O O Hf Hf O O O O O O O O Mg U O U U Mg O O O O Mg O Mg U O O O O O O O O", "tags": "100010010110110111110011000011111010011100101100100110011100101100100111222212212121221211222221122221211212112212211212111111212112211222111111111111111111111111111111", "positions_angstrom": [[10.325, 8.377, 13.748], [0.858, 0.258, 6.432], [0.683, 7.931, 6.084], [0.767, 7.976, 7.714], [6.349, 10.699, 17.742], [5.648, 7.048, 6.338], [1.409, 3.101, 6.497], [4.783, 2.65, 12.17], [6.904, 7.275, 5.286], [8.884, 9.053, 14.171], [2.636, 6.434, 13.113], [8.52, 2.298, 7.959], [1.532, 10.145, 10.345], [4.225, 10.341, 10.546], [2.857, 6.079, 7.804], [0.434, 5.306, 13.657], [3.219, 2.677, 11.751], [10.214, 3.197, 17.024], [5.658, 7.458, 13.026], [1.715, 7.894, 9.75], [10.346, 3.455, 6.239], [1.143, 9.414, 5.55], [7.909, 8.457, 15.36], [7.162, 7.298, 12.624], [4.306, 6.373, 5.683], [8.108, 4.556, 6.738], [7.948, 8.412, 7.371], [8.141, 2.042, 5.486], [6.45, 0.603, 11.712], [7.427, 2.474, 9.169], [9.63, 2.729, 12.836], [9.021, 4.643, 11.412], [5.742, 1.512, 12.884], [8.178, 8.204, 5.75], [5.785, 0.24, 10.268], [1.36, 10.481, 7.955], [1.685, 6.778, 5.556], [0.362, 2.944, 10.393], [6.414, 9.494, 9.405], [1.517, 5.159, 9.72], [8.206, 0.493, 6.04], [6.148, 6.028, 7.487], [9.52, 3.049, 11.241], [6.993, 0.261, 7.135], [2.609, 1.214, 12.122], [2.025, 5.013, 13.487], [1.627, 2.932, 8.084], [8.802, 3.104, 6.563], [9.906, 9.282, 9.552], [5.395, 8.51, 7.068], [6.852, 3.969, 8.989], [8.304, 2.294, 10.527], [3.801, 6.522, 10.303], [9.749, 0.4, 6.554], [2.838, 5.842, 6.21], [1.64, 3.554, 9.568], [8.735, 6.032, 10.564], [7.384, 6.692, 11.142], [6.639, 9.308, 7.803], [1.596, 1.596, 5.864], [2.797, 10.288, 11.354], [2.412, 4.269, 5.924], [4.644, 1.879, 15.959], [6.116, 1.536, 9.337], [9.667, 7.594, 5.561], [8.064, 9.692, 5.045], [2.52, 6.451, 9.383], [0.899, 9.18, 8.805], [7.376, 5.182, 8.055], [8.539, 5.886, 8.978], [7.73, 4.426, 15.377], [3.023, 2.961, 10.181], [4.842, 6.741, 21.947], [4.512, 8.49, 23.758], [3.364, 10.241, 23.332], [7.321, 4.991, 23.712], [0.668, 5.039, 19.971], [9.765, 8.494, 23.755], [7.364, 10.244, 21.753], [2.468, 6.894, 15.728], [0.7, 1.491, 22.226], [9.08, 3.924, 18.116], [5.956, 4.99, 22.234], [9.473, 1.595, 16.851], [3.366, 3.24, 23.33], [2.069, 4.996, 23.708], [8.628, 1.51, 19.678], [7.37, 6.735, 21.751], [8.956, 10.563, 14.689], [7.274, 10.364, 19.51], [4.84, 3.241, 21.939], [4.838, 10.244, 21.948], [10.091, 6.744, 21.942], [2.067, 1.491, 23.698], [9.764, 4.996, 23.759], [2.376, 10.203, 19.704], [3.457, 8.571, 19.203], [8.62, 6.741, 23.335], [5.955, 1.493, 22.237], [9.762, 1.487, 23.754], [8.618, 3.242, 23.34], [4.2, 9.1, 15.591], [2.114, 3.245, 21.746], [4.774, 1.515, 18.025], [6.062, 3.257, 15.672], [7.37, 3.241, 21.754], [6.088, 1.606, 19.944], [10.09, 3.245, 21.95], [3.427, 1.59, 19.6], [10.224, 0.744, 18.552], [10.084, 10.241, 21.937], [7.323, 8.491, 23.704], [9.239, 4.426, 13.884], [2.114, 10.238, 21.745], [2.119, 6.74, 21.746], [7.453, 3.145, 19.428], [6.998, 6.773, 19.616], [4.509, 1.495, 23.758], [2.454, 6.84, 19.734], [3.366, 6.74, 23.333], [10.053, 3.336, 15.35], [2.691, 8.516, 17.151], [2.202, 3.25, 19.54], [6.328, 8.597, 20.084], [6.412, 2.967, 17.655], [1.164, 8.485, 20.268], [0.705, 4.995, 22.231], [6.482, 4.88, 20.017], [2.071, 8.493, 23.702], [3.431, 3.485, 17.704], [3.474, 10.56, 17.465], [8.618, 10.24, 23.334], [7.32, 1.495, 23.713], [10.208, 5.818, 18.354], [4.824, 0.448, 13.67], [4.511, 4.987, 23.753], [0.704, 8.494, 22.227], [5.952, 8.492, 22.234], [8.758, 9.798, 18.316], [0.85, 2.486, 18.034], [2.63, 4.368, 14.886], [0.916, 1.309, 20.157], [1.712, 9.369, 15.548], [8.84, 6.836, 19.321], [2.342, 3.817, 12.465], [3.176, 4.96, 19.803], [8.024, 10.38, 16.526], [10.396, 8.919, 11.495], [1.176, 9.914, 18.131], [3.287, 0.237, 15.096], [7.172, 6.434, 15.803], [1.761, 7.923, 14.128], [10.196, 10.564, 12.208], [1.309, 7.04, 18.049], [2.62, 9.084, 12.458], [9.961, 6.993, 11.046], [3.967, 7.32, 12.021], [8.101, 8.689, 12.724], [10.299, 1.485, 14.599], [3.011, 5.217, 16.674], [8.949, 6.331, 16.554], [6.553, 6.814, 17.594], [0.773, 4.632, 17.029], [5.272, 5.09, 15.769], [6.659, 2.344, 13.935], [3.8, 6.61, 17.826], [1.842, 1.437, 14.816], [7.96, 6.234, 13.667]]}, "run_times": ["melt and quench of 2 cells with the learned potential PET-MAD, 64 runs (168 atoms): 2,465 to 4,937 s each on 4 vCPUs (AMD EPYC, Intel Xeon).", "r²SCAN relaxation, 128 runs (168 atoms): 427 to 2,432 s each on 16 vCPUs (AMD EPYC, Intel Xeon).", "HSE06 single point, 4 runs (168 atoms): 837 to 1,033 s each on 16 vCPUs (AMD EPYC)."]}